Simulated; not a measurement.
{"material": "I4/mmm HfH₂(101) on Pm-3m RuAl(110)", "family": "joints between two conductors", "design": {"substrate": "RuAl", "film": "HfH2", "fit": 1}, "method": "One abrupt interface between two stoichiometric slabs in vacuum, at 0 K, with the film strained to the substrate. Indices are on the axes of each space group's standard setting. Each crystal was relaxed beforehand in r²SCAN+rVV10 in VASP. The learned potential PET-MAD ranked its faces and endings, and with D3 chose the arrangement, and but for magnetic metals and some other magnets set the film's thinning and inner displacements and each slab's far face, which DFT holds as they are. r²SCAN+rVV10 in our DFT code (PAW, 480 eV, dipole correction) relaxed up to 6 Å on each side of the interface, and the same atoms of each slab alone, for up to three pairs of endings. The values are those of the pair with the highest work of separation less the cost of its two cuts, which is the potential's less what the bare slabs gain in DFT.", "check_against_measurements": {"summary": "The works were compared with published values for 30 pairs. The 6 pairs of solid elements, whose values rest on estimated surface energies, were 0.27 J/m² off (root mean square), but the 24 of a metal on a carbide, nitride or boride, mostly measured as liquid drops and then raised by 28% (the median by which the solid metals' calculated surface energies exceed their liquids' measured surface tensions), were 1.3 J/m² too high on average, and their differences hardly beat predicting none (1.15 against 1.26 J/m²). The work functions of 41 faces, nearly all of elements, were 0.31 eV off, and 0.11 eV too low on average. Works between other compounds, and the distance, are unchecked. About a fifth of the library was added after this comparison: most of its magnets, ordered alloys and semimetals, every crystal of over 24 atoms, and those with Pr, Nd or a noble gas.", "properties": {"work of separation": {"bar": "missed, with an error in a change of 1.18 J/m², against a bar of 0.45 and 1.44 for predicting no change", "least_change_taken_as_resolved": "1.45 J/m²"}, "contact potential": {"bar": "missed, with an error in a change of 0.41 eV, against a bar of 0.30 and 0.82 for predicting no change", "least_change_taken_as_resolved": "0.45 eV"}}}, "warnings": ["Nothing tests how far the two crystals would react in time, or whether this interface could be grown. Other faces, endings or oxygen contents can give very different values."], "substrate": {"formula": "RuAl", "space_group": "Pm-3m", "lattice_lengths_A": [2.979, 2.979, 2.979], "face": "(110)", "cells_in_the_ending": 1, "outer_planes_before_relaxing": "RuAl, RuAl at 2.1 Å", "on_the_relaxed_bare_face": "each element's outermost atom lies at a depth of 0.0 Å for Ru and 0.0 Å for Al", "bare_work_function_eV": 4.83}, "film": {"formula": "HfH2", "space_group": "I4/mmm", "lattice_lengths_A": [3.45, 3.45, 4.309], "face": "(101)", "cells_in_the_ending": 1, "outer_planes_before_relaxing": "H, Hf at 0.7 Å, H at 1.3 Å, H at 2.7 Å", "on_the_relaxed_bare_face": "each element's outermost atom lies at a depth of 0.0 Å for H and 0.8 Å for Hf", "note": "The lattice lengths are the unstrained crystal's, and the bare levels the strained film's.", "bare_work_function_eV": 3.74}, "fit": "9 cells of HfH₂(101) on 7 of RuAl(110), with [12-1] along [2-21], in 87.8 Å² and 192 atoms; the film is strained by +2.0% and +0.4% in the plane and −1.1% along its normal", "values": {"work_of_separation_J_per_m2": 3.67, "shortest_distance_across_A": 1.77, "contact_potential_eV": -1.09}, "standard_errors": {}, "definitions": {"work_of_separation_J_per_m2": "The energy to part the interface into two relaxed slabs, with the film still strained.", "shortest_distance_across_A": "The shortest distance between an atom of the substrate and one of the film.", "contact_potential_eV": "The film's work function less the substrate's, on the bare faces that join."}, "search": ["the learned potential PET-MAD, with D3's dispersion, relaxed 32 placings, and has a work of separation of 3.92 J/m² for this one", "RuAl ends, before relaxing and in one cell of its face, in RuAl, RuAl at 2.1 Å", "HfH₂ ends, before relaxing and in one cell of its face, in H, Hf at 0.7 Å, H at 1.3 Å, H at 2.7 Å"], "other_endings": [], "bonding": "shortest distance across 1.77 Å (H–Ru, the film's atom first); contacts within 1.17 times their covalent radii and 0.7 Å of both atoms' shortest: H–Ru 6.8 per nm² at 1.77–1.83 Å, Hf–Al 10.2 per nm² at 2.72–3.17 Å, Hf–Ru 3.4 per nm² at 2.73–3.24 Å", "structure": {"cell_A": [[2.979, 8.425, 0.0], [-8.936, 4.212, 0.0], [0.0, 0.0, 35.84]], "symbols": "Ru Al Ru Al Ru Al Ru Al Ru Al Ru Al Ru Al Ru Al Ru Al Ru Al Ru Al Ru Al Ru Al Ru Al Ru Al Ru Al Ru Al Ru Al Ru Al Ru Al Ru Al Ru Al Ru Al Ru Al Ru Al Ru Al Ru Al Ru Al Ru Al Ru Al Ru Al Ru Al Ru Al Ru Al Ru Al Ru Al Ru Al Ru Al Ru Al Ru Al Ru Al Ru Al H Hf H H Hf H H Hf H H Hf H H Hf H H Hf H H Hf H H Hf H H Hf H H Hf H H Hf H H Hf H H Hf H H Hf H H Hf H H Hf H H Hf H H Hf H H Hf H H Hf H H Hf H H Hf H H Hf H H Hf H H Hf H H Hf H H Hf H H Hf H H Hf H H Hf H H Hf H H Hf H H Hf H H Hf H H Hf H H Hf H", "substrate_atoms": 84, "positions_from_the_learned_potential_A": [[-5.95, 6.32, 6.99], [-4.46, 4.21, 7.03], [-5.96, 4.21, 9.1], [-4.47, 6.31, 9.06], [-5.96, 6.32, 11.17], [-4.47, 4.21, 11.18], [-5.96, 4.21, 13.28], [-4.47, 6.32, 13.25], [-5.95, 6.31, 15.35], [-4.47, 4.21, 15.41], [-5.95, 4.2, 17.72], [-4.47, 6.34, 17.37], [-5.95, 10.53, 6.99], [-4.46, 8.42, 7.03], [-5.96, 8.42, 9.1], [-4.47, 10.53, 9.06], [-5.96, 10.53, 11.17], [-4.47, 8.42, 11.18], [-5.96, 8.42, 13.28], [-4.48, 10.53, 13.25], [-5.95, 10.52, 15.37], [-4.47, 8.42, 15.4], [-6.0, 8.41, 17.65], [-4.45, 10.47, 17.35], [-2.98, 6.32, 6.99], [-1.49, 4.21, 7.03], [-2.98, 4.21, 9.1], [-1.49, 6.31, 9.06], [-2.98, 6.32, 11.17], [-1.49, 4.21, 11.18], [-2.98, 4.21, 13.28], [-1.5, 6.32, 13.25], [-3.0, 6.31, 15.35], [-1.48, 4.21, 15.41], [-2.98, 4.21, 17.7], [-1.5, 6.32, 17.23], [-2.98, 10.53, 6.99], [-1.49, 8.42, 7.03], [-2.98, 8.42, 9.1], [-1.49, 10.53, 9.06], [-2.98, 10.53, 11.17], [-1.49, 8.42, 11.18], [-2.98, 8.43, 13.28], [-4.46, 2.1, 13.26], [-2.99, 10.54, 15.34], [-1.48, 8.43, 15.35], [-2.93, 8.42, 17.57], [-4.47, 2.12, 17.23], [0.0, 2.1, 6.99], [-7.44, 4.21, 7.03], [-5.96, 12.63, 9.1], [-7.44, 6.31, 9.06], [0.0, 2.1, 11.17], [-7.45, 4.21, 11.18], [-8.93, 4.22, 13.29], [-7.45, 6.32, 13.26], [-0.01, 2.11, 15.37], [-7.44, 4.21, 15.4], [-5.91, 12.6, 17.68], [-7.46, 6.32, 17.24], [0.0, 6.32, 6.99], [-7.44, 8.42, 7.03], [0.0, 4.21, 9.1], [1.49, 6.31, 9.06], [0.0, 6.32, 11.17], [-7.45, 8.42, 11.18], [-0.0, 4.21, 13.29], [1.5, 6.32, 13.25], [0.0, 6.33, 15.33], [1.48, 4.22, 15.39], [-0.0, 4.26, 17.71], [1.47, 6.36, 17.29], [-2.98, 2.1, 6.99], [1.49, 8.42, 7.03], [0.0, 8.42, 9.1], [-1.49, 2.1, 9.06], [-2.98, 2.1, 11.17], [1.49, 8.42, 11.18], [0.01, 8.43, 13.27], [-1.49, 2.11, 13.25], [-2.95, 2.11, 15.35], [1.5, 8.43, 15.41], [-0.02, 8.45, 17.65], [-1.48, 2.1, 17.39], [-5.88, 10.55, 28.85], [-4.87, 8.95, 28.06], [2.14, 7.77, 27.41], [-4.73, 8.73, 26.05], [2.27, 7.57, 25.34], [-5.62, 10.15, 24.7], [2.38, 7.4, 23.33], [-5.51, 10.0, 22.67], [-4.47, 8.39, 21.99], [-5.43, 9.94, 20.64], [1.56, 5.45, 19.99], [-6.24, 11.52, 19.16], [-2.91, 9.14, 28.85], [-1.89, 7.55, 28.06], [-3.82, 10.58, 27.41], [-1.75, 7.33, 26.05], [-3.69, 10.38, 25.34], [-2.64, 8.75, 24.7], [-3.57, 10.22, 23.33], [-2.54, 8.59, 22.67], [-1.51, 6.98, 21.99], [-2.41, 8.51, 20.67], [-4.35, 8.32, 19.84], [-3.37, 10.01, 19.47], [0.07, 7.74, 28.85], [1.09, 6.14, 28.06], [-0.84, 9.18, 27.41], [1.23, 5.92, 26.05], [-0.71, 8.97, 25.34], [0.34, 7.34, 24.7], [-0.6, 8.81, 23.33], [0.44, 7.19, 22.67], [1.49, 5.58, 22.02], [0.51, 7.07, 20.64], [-1.45, 6.88, 19.93], [-0.39, 8.55, 19.34], [0.07, 1.19, 28.85], [-7.84, 3.8, 28.06], [-0.84, 2.62, 27.41], [-4.73, 12.01, 26.05], [-0.71, 2.42, 25.34], [-8.6, 5.0, 24.7], [-0.61, 2.26, 23.33], [-8.51, 4.85, 22.69], [-4.47, 11.68, 22.04], [-8.41, 4.79, 20.71], [1.54, 8.77, 19.92], [-0.42, 2.0, 19.53], [-5.88, 3.99, 28.85], [-4.87, 2.4, 28.06], [-6.79, 5.43, 27.41], [-1.75, 10.6, 26.05], [-6.67, 5.23, 25.34], [-5.62, 3.6, 24.7], [-6.55, 5.08, 23.33], [-5.51, 3.45, 22.7], [-1.51, 10.26, 21.99], [-5.42, 3.35, 20.7], [-4.39, 11.63, 20.01], [-6.29, 4.84, 19.33], [-2.91, 2.59, 28.85], [-1.89, 0.99, 28.06], [-3.82, 4.03, 27.41], [1.23, 9.2, 26.05], [-3.69, 3.82, 25.34], [-2.64, 2.19, 24.7], [-3.57, 3.67, 23.34], [-2.55, 2.04, 22.67], [1.47, 8.86, 22.02], [-2.5, 1.95, 20.64], [-1.48, 10.17, 19.94], [-3.32, 3.44, 19.28], [0.07, 4.46, 28.85], [-7.84, 7.08, 28.06], [-0.84, 5.9, 27.41], [-7.7, 6.86, 26.05], [-0.71, 5.7, 25.34], [0.34, 4.07, 24.7], [-0.59, 5.54, 23.33], [0.45, 3.91, 22.69], [-7.47, 6.51, 21.99], [0.54, 3.82, 20.7], [-1.41, 3.61, 19.98], [-0.31, 5.21, 19.24], [-5.88, 7.27, 28.85], [-4.87, 5.68, 28.06], [-6.79, 8.71, 27.41], [-4.73, 5.45, 26.05], [-6.67, 8.5, 25.34], [-5.62, 6.88, 24.7], [-6.55, 8.35, 23.33], [-5.52, 6.74, 22.66], [-4.47, 5.12, 22.04], [-5.45, 6.64, 20.63], [-7.43, 6.43, 19.94], [-6.32, 8.06, 19.33], [-2.91, 5.87, 28.85], [-1.89, 4.27, 28.06], [-3.82, 7.3, 27.41], [-1.75, 4.05, 26.05], [-3.69, 7.1, 25.34], [-2.64, 5.47, 24.7], [-3.58, 6.94, 23.33], [-2.53, 5.32, 22.7], [-1.49, 3.71, 22.05], [-2.43, 5.23, 20.7], [-4.39, 5.03, 20.0], [-3.38, 6.67, 19.53]], "relaxed_positions_A": [[-5.95, 6.32, 6.99], [-4.46, 4.21, 7.03], [-5.96, 4.21, 9.1], [-4.47, 6.31, 9.06], [-5.96, 6.32, 11.17], [-4.47, 4.21, 11.18], [-5.95, 4.21, 13.29], [-4.46, 6.32, 13.25], [-5.93, 6.31, 15.36], [-4.46, 4.2, 15.44], [-5.94, 4.19, 17.76], [-4.45, 6.34, 17.39], [-5.95, 10.53, 6.99], [-4.46, 8.42, 7.03], [-5.96, 8.42, 9.1], [-4.47, 10.53, 9.06], [-5.96, 10.53, 11.17], [-4.47, 8.42, 11.18], [-5.95, 8.41, 13.3], [-4.47, 10.52, 13.25], [-5.93, 10.51, 15.38], [-4.45, 8.41, 15.43], [-5.98, 8.43, 17.69], [-4.41, 10.44, 17.36], [-2.98, 6.32, 6.99], [-1.49, 4.21, 7.03], [-2.98, 4.21, 9.1], [-1.49, 6.31, 9.06], [-2.98, 6.32, 11.17], [-1.49, 4.21, 11.18], [-2.98, 4.2, 13.3], [-1.49, 6.32, 13.25], [-3.0, 6.29, 15.35], [-1.47, 4.21, 15.44], [-2.96, 4.21, 17.74], [-1.5, 6.3, 17.23], [-2.98, 10.53, 6.99], [-1.49, 8.42, 7.03], [-2.98, 8.42, 9.1], [-1.49, 10.53, 9.06], [-2.98, 10.53, 11.17], [-1.49, 8.42, 11.18], [-2.98, 8.42, 13.29], [-4.46, 2.1, 13.26], [-2.98, 10.54, 15.34], [-1.47, 8.43, 15.37], [-2.87, 8.4, 17.59], [-4.46, 2.11, 17.23], [0.0, 2.1, 6.99], [-7.44, 4.21, 7.03], [-5.96, 12.63, 9.1], [-7.44, 6.31, 9.06], [0.0, 2.1, 11.17], [-7.45, 4.21, 11.18], [-8.93, 4.21, 13.3], [-7.45, 6.31, 13.27], [-0.01, 2.1, 15.38], [-7.43, 4.21, 15.43], [-5.88, 12.57, 17.72], [-7.45, 6.31, 17.24], [0.0, 6.32, 6.99], [-7.44, 8.42, 7.03], [0.0, 4.21, 9.1], [1.49, 6.31, 9.06], [0.0, 6.32, 11.17], [-7.45, 8.42, 11.18], [0.0, 4.21, 13.29], [1.51, 6.31, 13.26], [0.01, 6.31, 15.33], [1.49, 4.2, 15.41], [0.02, 4.25, 17.74], [1.47, 6.34, 17.28], [-2.98, 2.1, 6.99], [1.49, 8.42, 7.03], [0.0, 8.42, 9.1], [-1.49, 2.1, 9.06], [-2.98, 2.1, 11.17], [1.49, 8.42, 11.18], [0.02, 8.42, 13.28], [-1.48, 2.1, 13.25], [-2.94, 2.1, 15.36], [1.51, 8.41, 15.44], [-0.0, 8.42, 17.67], [-1.46, 2.07, 17.42], [-5.98, 10.67, 28.89], [-4.96, 9.08, 28.1], [2.05, 7.9, 27.46], [-4.82, 8.86, 26.1], [2.17, 7.69, 25.39], [-5.72, 10.28, 24.74], [2.33, 7.46, 23.38], [-5.54, 10.03, 22.71], [-4.5, 8.43, 22.02], [-5.43, 9.95, 20.67], [1.57, 5.42, 19.99], [-6.24, 11.5, 19.14], [-3.0, 9.27, 28.89], [-1.98, 7.67, 28.1], [-3.91, 10.71, 27.46], [-1.84, 7.45, 26.1], [-3.78, 10.5, 25.39], [-2.74, 8.87, 24.74], [-3.62, 10.26, 23.38], [-2.56, 8.61, 22.72], [-1.53, 7.01, 22.02], [-2.42, 8.5, 20.71], [-4.35, 8.31, 19.88], [-3.4, 10.02, 19.61], [-0.02, 7.86, 28.89], [1.0, 6.27, 28.1], [-0.93, 9.3, 27.46], [1.14, 6.05, 26.1], [-0.8, 9.1, 25.39], [0.24, 7.47, 24.74], [-0.63, 8.85, 23.37], [0.41, 7.21, 22.72], [1.45, 5.59, 22.04], [0.49, 7.05, 20.67], [-1.48, 6.87, 19.93], [-0.4, 8.54, 19.39], [-0.02, 1.31, 28.89], [-7.94, 3.93, 28.1], [-0.93, 2.75, 27.46], [-4.82, 12.13, 26.1], [-0.8, 2.54, 25.39], [-8.7, 5.13, 24.74], [-0.65, 2.31, 23.38], [-8.53, 4.89, 22.74], [-4.5, 11.71, 22.08], [-8.42, 4.79, 20.75], [1.53, 8.75, 19.97], [-0.46, 2.0, 19.64], [-5.98, 4.12, 28.89], [-4.96, 2.52, 28.1], [-6.89, 5.56, 27.46], [-1.84, 10.73, 26.1], [-6.76, 5.35, 25.39], [-5.72, 3.72, 24.74], [-6.59, 5.13, 23.37], [-5.53, 3.46, 22.76], [-1.54, 10.27, 22.04], [-5.44, 3.34, 20.76], [-4.38, 11.65, 20.04], [-6.31, 4.84, 19.38], [-3.0, 2.72, 28.89], [-1.98, 1.12, 28.1], [-3.91, 4.15, 27.46], [1.14, 9.32, 26.1], [-3.78, 3.95, 25.39], [-2.74, 2.32, 24.74], [-3.61, 3.72, 23.38], [-2.58, 2.07, 22.72], [1.43, 8.88, 22.05], [-2.49, 1.95, 20.68], [-1.49, 10.15, 19.95], [-3.32, 3.41, 19.31], [-0.02, 4.59, 28.89], [-7.94, 7.2, 28.1], [-0.93, 6.02, 27.46], [-7.8, 6.98, 26.1], [-0.8, 5.82, 25.39], [0.24, 4.19, 24.74], [-0.63, 5.59, 23.38], [0.43, 3.93, 22.75], [-7.49, 6.54, 22.04], [0.54, 3.84, 20.75], [-1.41, 3.62, 20.03], [-0.33, 5.21, 19.27], [-5.98, 7.4, 28.89], [-4.96, 5.8, 28.1], [-6.89, 8.83, 27.46], [-4.82, 5.58, 26.1], [-6.76, 8.63, 25.39], [-5.72, 7.0, 24.74], [-6.58, 8.41, 23.37], [-5.54, 6.77, 22.71], [-4.51, 5.14, 22.08], [-5.46, 6.62, 20.67], [-7.45, 6.43, 19.96], [-6.33, 8.05, 19.38], [-3.0, 5.99, 28.89], [-1.98, 4.4, 28.1], [-3.91, 7.43, 27.46], [-1.84, 4.18, 26.1], [-3.78, 7.23, 25.39], [-2.74, 5.6, 24.74], [-3.62, 7.0, 23.37], [-2.56, 5.35, 22.74], [-1.52, 3.74, 22.09], [-2.44, 5.23, 20.74], [-4.4, 4.97, 20.04], [-3.44, 6.63, 19.65]], "largest_force_eV_per_A": 0.038}, "run_times": ["structure search with the learned potential PET-MAD and D3 (192 atoms): 319 s on 16 vCPUs (AMD EPYC).", "r²SCAN+rVV10 relaxation of a slab in our DFT code, 3 runs (84 to 192 atoms): 76 to 699 s each on 16 vCPUs (Intel Xeon).", "r²SCAN+rVV10 single point of a slab in our DFT code, 3 runs (84 to 192 atoms): 113 to 421 s each on 16 vCPUs (Intel Xeon)."]}